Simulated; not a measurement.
{"compound": "Ti(C5Me5)2(OtBu)", "formula": "C24H39OTi", "g_per_mol": 391.4, "ligands_with_charges_guessed_from_their_bond_lengths": {"C5Me5": "Cc1c(C)c(C)[c-](C)c1C, bound by 5 C", "OtBu": "CC(C)(C)[O-], bound by 1 O"}, "crystal": "The start is a measured structure (at 150 K, Varga et al., 2009, doi:10.1021/om801209f; COD 4069032). As it's used here, it's in P2_1/c and is made of molecules, with 4 C24H39OTi in a primitive cell.", "method": "Plane-wave PAW DFT in VASP 6.6.1, at 520 eV, without spin–orbit coupling. rev-vdW-DF2 relaxed the crystal, with its cell and in its starting symmetry unless a mode at Γ proved clearly unstable, and the free molecule. r²SCAN-D4, r²SCAN+rVV10 and, in all but the dearest crystals, PBE0-D4 are single points on those structures. The compound is taken to stay this crystal and to evaporate whole: melting, other crystal forms, the loss of a ligand and decomposition weren't calculated, so a value doesn't show that it can be sublimed. Each molecule is in a cube that keeps it over 9 Å from its images, with a dipole correction. The crystal's k-mesh is 2×1×1 for its energies, in a primitive cell of 10.8×14.6×14.7 Å, and repeats over at least 10.5 Å for its relaxation. PBE0's exact exchange is cut off at 7 Å in both phases. No larger or smaller molecule was tried in the vapour. Its vibrations weren't calculated, so it has no vapour pressure, and the crystal's stability is untested.", "known_errors": ["In a check against measurements, rev-vdW-DF2 met our marks for enthalpies and temperatures, but missed our mark for changes between like compounds. They're mostly halides, carbonyls, cyclopentadienyls and β-diketonates, with no amide or alkoxide. Some vibrations, single points and gases' shapes were redone after its first scores.", "On 69 measured crystals the enthalpy's mean error was 13% in rev-vdW-DF2, 13% in r²SCAN-D4, 19% in r²SCAN+rVV10 and 11% in PBE0-D4, with biases of +8%, +3%, +17% and +3%. Part of that is the measurements', as two of one compound differ by 13% on average, in the 39 that have several. In rev-vdW-DF2 the change between 92 like pairs was off by 14 kJ/mol (81% of its mean size), with the right sign in 40 of the 53 changes of 10 kJ/mol or more.", "On 29, the kelvins at which a measured pressure is reached were off by 8%, 12%, 8% and 12%, in that order of methods, and the pressures by a mean 1.0, 1.6, 1.0 and 1.7 powers of ten. For the 16 metal-organics, hypothetical packings included, log10 of the calculated pressure over the measured one averaged +1.2, +1.9, +0.1 and +2.4, and 9 M(acac)3's entropies of sublimation were 12 to 20% too high, which r²SCAN+rVV10's high enthalpies offset.", "Hypothetical packings were off by 24% in 25 enthalpies and 15% in 6 temperatures, in rev-vdW-DF2. The worst temperature, ZrBr4's, was off by -44%.", "A second DFT program, our DFT code, repeated 44 early crystals' static energies on the same structures. It differed by a mean 1.5% in r²SCAN+rVV10, but was always lower in rev-vdW-DF2: by 4 to 7% for compounds with carbon, and by up to 18% for halides.", "In small crystals, 680 eV (six tested) or finer grids (five) moved the static energies by 0.6% at most. Another 3 Å on the least vacuum and the mesh's least repeat (eleven) moved them by up to 0.3%, or 2% in SbI3. A larger cell for the vibrations moved six crystals' entropies by up to 1.6%, and their lowest optical modes by up to 7%, but in 39 whose first cell had forces of over 0.04 eV/Å it moved the entropy by up to 6%, and in 17 of those a low mode by 10 to 58%. ", "For a random 30 early molecules of over 35 atoms, a longer search of the gas's shapes, from another seed, gained at most 0.6 kJ/mol (0.3% of the static energy). "], "spin": {"net_unpaired_electrons": "1", "about": "The lowest that was found in r²SCAN, for the molecule in its starting shape. It's held in both phases, with the crystal's molecules parallel.", "others_in_kJ_per_mol_above_it": {"3": 271}}, "sublimation": [{"change": "Ti(C5Me5)2(OtBu), crystal → Ti(C5Me5)2(OtBu), gas", "static_energy_kJ_per_mol": {"rev-vdW-DF2": 127.5, "r²SCAN-D4": 108.5, "r²SCAN+rVV10": 130.3, "PBE0-D4": 102.9, "range": "27.4 kJ/mol, 23% of their mean size"}, "enthalpy_at_298_K_kJ_per_mol_guessed_as_2RT_less": {"rev-vdW-DF2": 122.5, "r²SCAN-D4": 103.6, "r²SCAN+rVV10": 125.3, "PBE0-D4": 98.0, "range": "27.3 kJ/mol, 24% of their mean size"}}], "parts_of_the_first_static_energy_kJ_per_mol": {"parting_the_rigid_molecules_in_rev-vdW-DF2": 131.2, "their_relaxing_in_the_gas_in_rev-vdW-DF2": -3.7, "the_D4_term_of_r²SCAN-D4": 80.0, "the_D4_term_of_PBE0-D4": 123.6}, "in_rev-vdW-DF2": {"mean_bonds_Å": {"measured": {"Ti–O": 1.866, "Ti–C": 2.435}, "relaxed_crystal": {"Ti–O": 1.871, "Ti–C": 2.432}, "gas": {"Ti–O": 1.866, "Ti–C": 2.432}}, "crystal": {"density_g_per_cm3": 1.177, "short_contacts_between_molecules_Å": {"C···H": 2.51, "H···H": 2.16, "C···C": 3.57}, "space_group": "P2_1/c", "hall_symbol": "-P 2ybc", "cell_Å_and_degrees": [14.744, 10.822, 14.59, 90.0, 108.455, 90.0], "fractional_sites": "Ti 0.2429 0.0515 0.3322; O 0.2762 0.8841 0.3439; C 0.3292 0.7102 0.2666; C 0.1943 0.6903 0.3340; C 0.3652 0.7176 0.4441; C 0.3988 0.9757 0.2022; C 0.4219 0.2364 0.2914; C 0.1698 0.9239 0.0992; C 0.2183 0.3650 0.2275; C 0.0606 0.1613 0.1302; C 0.3812 0.0389 0.5680; C 0.3357 0.3100 0.4884; C 0.1834 0.8938 0.5155; C 0.1074 0.3237 0.3761; C 0.0220 0.0613 0.3739; C 0.2907 0.7540 0.3475; C 0.3158 0.0540 0.2038; C 0.3274 0.1734 0.2482; C 0.2165 0.0329 0.1588; C 0.2351 0.2291 0.2244; C 0.1660 0.1399 0.1744; C 0.2867 0.0832 0.5025; C 0.2664 0.2047 0.4625; C 0.1993 0.0154 0.4753; C 0.1672 0.2103 0.4093; C 0.1265 0.0911 0.4130; H 0.2824 0.7410 0.1958; H 0.3325 0.6084 0.2659; H 0.4016 0.7458 0.2778; H 0.1661 0.7120 0.3933; H 0.2013 0.5892 0.3304; H 0.1421 0.7215 0.2656; H 0.4311 0.7715 0.4543; H 0.3831 0.6185 0.4443; H 0.3399 0.7350 0.5062; H 0.3767 0.8960 0.1536; H 0.4388 0.9404 0.2745; H 0.4497 0.0305 0.1769; H 0.4736 0.1777 0.3449; H 0.4149 0.3236 0.3274; H 0.4545 0.2589 0.2349; H 0.2224 0.8680 0.0783; H 0.1155 0.9544 0.0319; H 0.1336 0.8622 0.1370; H 0.2372 0.4090 0.1676; H 0.2626 0.4086 0.2949; H 0.1433 0.3880 0.2171; H 0.0311 0.2186 0.1763; H 0.0204 0.0737 0.1173; H 0.0443 0.2097 0.0599; H 0.3904 0.0607 0.6444; H 0.4415 0.0819 0.5503; H 0.3886 0.9381 0.5630; H 0.3104 0.3913 0.4421; H 0.4066 0.2848 0.4840; H 0.3454 0.3394 0.5634; H 0.1718 0.9073 0.5861; H 0.2453 0.8324 0.5281; H 0.1201 0.8456 0.4683; H 0.0629 0.3389 0.4236; H 0.0573 0.3167 0.3021; H 0.1508 0.4073 0.3805; H 0.0089 0.9615 0.3774; H 0.9904 0.0904 0.2981; H 0.9814 0.1084 0.4159"}, "gas": {"Ti(C5Me5)2(OtBu)": {"search": "The learned potential OrbMol-v2 relaxed 40 shaken starts, with any groups turned, and no other isomer tried. DFT relaxed the shape that it has in the crystal's start, and the potential's lowest. They ended within 0.3 kJ/mol. One ring was then turned halfway to its next atom and it was relaxed again, which gained under 0.3 kJ/mol, if anything.", "ligand_atoms_at_bonding_distance": "Ti has 10 C and 1 O", "dipole_D_in_r²SCAN": 0.63, "structure_Å": "Ti 0.041 0.017 0.022; O -1.167 -0.940 -1.030; C -3.329 -0.691 -2.066; C -2.605 -2.909 -1.194; C -1.463 -1.983 -3.191; C 1.815 -0.136 -2.944; C 3.495 0.745 -0.466; C -0.852 1.690 -2.992; C 1.840 3.099 1.028; C -0.954 3.349 -0.330; C -0.297 -3.307 1.180; C 2.472 -2.008 1.602; C -2.584 -1.106 2.005; C 2.048 0.751 3.055; C -1.101 1.442 3.010; C -2.115 -1.608 -1.852; C 1.323 0.784 -1.869; C 2.075 1.157 -0.710; C 0.117 1.536 -1.867; C 1.327 2.138 0.001; C 0.077 2.315 -0.671; C -0.116 -1.873 1.565; C 1.171 -1.272 1.722; C -1.098 -0.926 1.952; C 0.981 0.017 2.303; C -0.423 0.266 2.372; H -3.045 0.227 -2.593; H -3.766 -0.415 -1.094; H -4.102 -1.206 -2.658; H -3.039 -2.708 -0.206; H -1.782 -3.627 -1.085; H -3.383 -3.373 -1.821; H -1.194 -1.093 -3.774; H -2.151 -2.592 -3.799; H -0.550 -2.570 -3.007; H 1.000 -0.468 -3.601; H 2.290 -1.038 -2.526; H 2.571 0.364 -3.578; H 3.654 -0.325 -0.668; H 3.816 0.942 0.566; H 4.180 1.303 -1.131; H -0.898 0.807 -3.640; H -0.546 2.542 -3.627; H -1.868 1.908 -2.635; H 1.133 3.274 1.853; H 2.003 4.080 0.544; H 2.799 2.789 1.458; H -0.994 3.542 0.752; H -1.962 3.042 -0.649; H -0.735 4.314 -0.826; H 0.255 -3.956 1.883; H 0.091 -3.522 0.171; H -1.350 -3.611 1.204; H 3.329 -1.322 1.556; H 2.503 -2.645 0.704; H 2.632 -2.671 2.473; H -2.866 -2.159 1.870; H -3.108 -0.519 1.232; H -2.979 -0.782 2.983; H 1.739 1.760 3.354; H 2.996 0.832 2.505; H 2.270 0.194 3.984; H -2.029 1.713 2.483; H -0.456 2.332 3.025; H -1.375 1.222 4.059"}}}, "run_times": ["r²SCAN single point on a molecule, to choose its spin, in VASP, 2 runs (65 atoms): 195 to 198 s each on 16 vCPUs (AMD EPYC, Intel Xeon).", "rev-vdW-DF2 relaxation of a crystal and its cell in VASP (260 atoms): 3,213 s on 32 vCPUs (AMD EPYC).", "single points on a crystal, up to r²SCAN+rVV10, in VASP (260 atoms): 1,435 s on 32 vCPUs (Intel Xeon).", "single points on a crystal, up to PBE0, in VASP (260 atoms): 6,588 s on 32 vCPUs (Intel Xeon).", "rev-vdW-DF2 single point on a molecule in its crystal's shape, in VASP (65 atoms): 505 s on 16 vCPUs (AMD EPYC).", "a search of a molecule's shapes, with the learned potential OrbMol-v2 (65 atoms): 448 s on 8 vCPUs (AMD EPYC).", "rev-vdW-DF2 relaxation of a molecule in VASP, 3 runs (65 atoms): 2,020 to 2,733 s each on 16 vCPUs (AMD EPYC, Intel Xeon).", "single points on a molecule, up to r²SCAN+rVV10, in VASP (65 atoms): 1,251 s on 16 vCPUs (AMD EPYC).", "single points on a molecule, up to PBE0, in VASP (65 atoms): 1,285 s on 16 vCPUs (AMD EPYC)."]}